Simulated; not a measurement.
{"formula": "Y3AgAl2", "space_group": "P4/mmm", "property": "plasma frequency and Fermi velocity", "method": {"name": "r²SCAN", "program": "The DFT code and BoltzTraP2 26.3.1", "known_error": "In our tests on 28 metals, its plasma frequencies missed the measured ones by 13% in the median and were mostly too high, most of all in the magnets Fe and FeSn, at 1.7 and 2.6 times the measured."}, "notes": ["BoltzTraP2 interpolated the bands from 140 irreducible k-points. The sums over the Fermi surface are at 300 K, without spin–orbit coupling. The plasma frequency is Drude's, unscreened. All electrons are taken to have one mean free path λ, which isn't calculated. Correlations that make electrons heavier are left out."], "structure": {"cell": {"a": 3.527, "c": 11.401}, "sites": [["Y", "1a", 0, 0, 0], ["Y", "2g", 0, 0, 0.3337], ["Ag", "1d", 0.5, 0.5, 0.5], ["Al", "2h", 0.5, 0.5, 0.1694]], "relaxed_in": "r²SCAN", "starting_structure": "a calculated one from the Alexandria database"}, "values": {"plasma_frequency_eV": 3.04, "rms_fermi_velocity_1e5_m_per_s": 3.74, "resistivity_times_mean_free_path_1e-16_ohm_m2": 22.4, "lowest_plasma_frequency_eV": 2.99, "highest_plasma_frequency_eV": 3.15, "resistivity_times_mean_free_path_along_best_axis_1e-16_ohm_m2": 21.3, "resistivity_times_mean_free_path_along_worst_axis_1e-16_ohm_m2": 23.0}, "ground_state": {"method": "r²SCAN", "program": "dft", "energy_above_hull_meV_per_atom": 27, "magnetic_order": "none"}, "notes_on_the_results": {"notes": ["The plasma frequency is 2.99 eV in the ab plane and 3.15 along c, with a root mean square of 3.04. On their own k-mesh, these sums have 0.60 states per eV and atom at the Fermi level.", "The resistivity times λ is 23.0 × 10⁻¹⁶ Ω m² in the ab plane and 21.3 along c, with a harmonic mean of 22.4."]}, "run_times": {"this_property": ["r²SCAN single point with band energies, 2 runs (6 atoms, 324 k-points): 11 s (bands at 63 k-points) and 12 s (bands at 140 k-points) on 4 vCPUs (AMD EPYC).", "r²SCAN single point with band energies (6 atoms, 324 k-points, bands at 320 k-points): 7 s on 16 vCPUs (AMD EPYC).", "BoltzTraP2, band interpolation and Boltzmann transport, 2 runs (6 atoms, 6 bands): 3 s (140 irreducible k-points) and 4 s (63 irreducible k-points) on 4 vCPUs (AMD EPYC).", "Together these used 3.9 vCPU-minutes."]}}